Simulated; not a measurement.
{"title": "Selective deposition: a molecule's loss from a full layer of PhPO₃H₂ [phenylphosphonic acid] on amorphous HfO₂ with 6.7 OH per nm², by heat", "notation": "A star marks what is bound to the surface. Where an atom or a bond is called the face's, it may be the layer's.", "scope": "Only a few sorts of loss were searched, and “the by-product” is whatever leaves the layer. The molecule's going back as it came isn't among them. A step that takes a proton of the face's was tried only for a molecule with one nearby. No other isomer of what leaves was searched.", "series": [{"series": "Selective deposition: a molecule's loss from a layer of PhPO₃H₂ [phenylphosphonic acid] on each surface, by heat", "what_changes": "the surface"}, {"series": "Selective deposition: a molecule's loss from a layer of each inhibitor on amorphous HfO₂ with 6.7 OH per nm², by heat", "what_changes": "the inhibitor"}], "method": {"slab": "The slab was cut from a glass that the learned potential PET-MAD-S 1.6 quenched from the melt, and that r²SCAN+rVV10 relaxed to zero stress. Its lower part is held, and carries three split water molecules. That potential placed the water, and annealed the slab, and r²SCAN+rVV10 then chose among several forms. It carries a layer of PC₆H₅O₃ and H from PhPO₃H₂, held by O–Hf bonds, in place of some of the face's OH (PhPO₃H₂ + OH* → PC₆H₅O₃* + H* + H₂O), with 4 in the cell, or 3.3 per nm². Learned potentials proposed that packing, and it's full by our own criterion. For each sort of loss up to three molecules were tried, from the half that the potential finds better held (or the nearest pairs, for a disulfide), and the easiest is given. A weaker one may go sooner, and the last ones later. For this record DFT relaxed all but the 49 held atoms of the slab's 161 (Hf₂₈P₄C₂₄H₃₄O₇₁), in a periodic cell of 11.05 by 10.82 Å at 92° (1.19 nm²) that is 32.5 Å high.", "dft": "Plane-wave PAW DFT, with a cutoff of 540 eV (around which the plane waves fade out), the Γ point alone, Gaussian smearing of 0.01 eV and a dipole correction. Each gas is one molecule in a box, at the same cutoff. Structures were converged on r²SCAN+rVV10's own forces, to 0.03 eV/Å unless a doubt says otherwise, by our optimiser, in which a learned potential only chooses the next point. Each energy is then a single point with a search for lower electronic states, magnetic ones included. The values in HSE06-D3(BJ), optB88-vdW, rev-vdW-DF2 and ωB97M-V are such single points on r²SCAN+rVV10's structures, and not those methods' own minima or saddles.", "search_for_reactions": "The sorts of reaction were chosen by rule, from the molecule's groups and the face's sites. Each was searched with the potential PET-MAD (PET-MAD-S 1.6, learned from r²SCAN without spin), with D3(BJ) added, from many conformers at a few sites of each kind, by climbing from half-made bonds and by driving them. DFT followed the likeliest paths of the likeliest sorts, going by their tops and by how firmly their products are held. A product is its own path's, and a lower one may lie at another site. A saddle has a negative curvature in DFT, and was followed down on both sides. No barrier was searched for between the layer and a path's own start. A lower path, or another reaction altogether, may exist.", "warnings": "The optimiser's points go through the program's interface for dynamics, which can warn of a trajectory's energy whenever the search jumps to an unrelated structure. A real change of electronic state at a given structure shows against its single point, and is then listed as a doubt.", "states": "All of these are r²SCAN+rVV10's, unless a key names another method. An atom's number is its place in the cell, and a bonded neighbour is any atom within about 1.3 times the sum of the covalent radii, which at a saddle can be a mere contact. Energies count from the surface before the step, with any arriving gas far away. An imaginary wavenumber is from DFT's curvature along a direction that the optimiser's model gave, so its size is a lower limit. A slab's gap and edges are those of the whole thin slab at its k-points, surface states and underside included, so they aren't the material's own. Where a molecule has no bound empty level, its LUMO is a state of its box. The dipole is the whole cell's, and is positive where its positive end is on top. Lists of vibrations hold the other atoms still, and so can give a smaller imaginary one. Positions are those of the molecule and the atoms that hold it, with the vacuum along +z."}, "known_errors": ["This method's transition states missed our check against measurements: r²SCAN+rVV10 put 18 of 19, mostly of small molecules on silicon and metals, lower against the gas than experiments do, and was off by 0.38 eV on average (76% of their mean size, or 3.7 decades in a rate at 250 °C), and rev-vdW-DF2 by 0.30 eV (59%). A second check judged r²SCAN+rVV10's mean errors by pass marks that we fixed beforehand. Its measurements are mostly of small molecules, and its desorptions mostly of weakly bound ones, near 200 K. The 55 free-energy barriers to desorption from metals were 22% off, mostly too high, which passes, but is no better than guessing one value for all (rev-vdW-DF2 was 30% off, mostly too low, and misses). Without Au and Ag r²SCAN+rVV10's error is 32%, which would miss. The 31 on bare oxides and graphite were 18% off, which passes (rev-vdW-DF2 was 29% off, and misses). The 20 prefactors of desorption were 1.5 decades off, mostly too high, which only just passes, but is no better than guessing one value for all. The 16 free-energy barriers to a first reaction on metals were 26% off, mostly too low, which misses (rev-vdW-DF2 was 26% off, mostly too low, and misses). The 14 free-energy barriers to a layer's decomposition on metals were 51% off, mostly too high, which misses, and is no better than guessing one value for all (rev-vdW-DF2 was 50% off, and misses). The worst was four times too high, in a perfect layer that left its fragments no free site, and 3 more layers gave no value. The 10 chances that a precursor reacts at a collision were 4.2 decades off, too high in 8, which misses, and is no better than guessing one value for all (rev-vdW-DF2 was 4.0 decades off, too high in 8, and misses). About half of those references are our estimates from the dose that saturates a face, whereas the calculation is for its best site. The 12 chances that H₂ or CH₄ reacts at a collision with a metal were 1.6 decades off, too high in 12, which passes (rev-vdW-DF2 was 1.0 decades off, too high in 10, and passes). The 43 full layers' densities were 27% off, which misses. On metals the outcome was right for 42 of 43 molecules that react on heating, and 18 of 27 that leave whole, which misses. Another 5 of its slowest cases hadn't ended. No rate was checked for a precursor of Mo, Ru or Hf, on a native oxide, or for any precursor on a layer.", "Outside the rates, energies are electronic ones, extrapolated to no smearing, with no zero-point, thermal or entropy terms and no spin–orbit coupling. They hold for this slab and coverage, and the slab's size wasn't varied for this case.", "The layer is one small, perfect patch, and its neighbours' rearranging adds noise to every energy. A molecule beside a gap, a step or an earlier loss may go much sooner. One that has made further bonds to the face or to its neighbours, which this layer leaves out, may go much later.", "These are calculated steps on ideal slabs, and no forecast of whether or where a film grows, even where the methods agree. A rule that we built on such steps called 22 of 50 published cases of selective deposition rightly (44%), where always saying “no selectivity” gets 25."], "doubts": ["This is one patch of 1.2 nm² of one glass, whose sites differ from each other and from other patches'.", "Some of these results are doubtful; see the notes after them."], "reactions": [{"sort": "loss of its tail with a proton of the face's", "equation": "C₆H₆O₃P* + H* → C₆H₆ + HO₃P*", "reacting_bonds": {"where_the_path's_search_began": "with the proton of an OH bonded to two Hf, for the first molecule that was tried", "bonds_to_form": ["H113–C102"], "bonds_to_break": ["P99–C102", "O81–H113"], "pairs_that_the_search_drew_together": ["P99–O81"]}, "outcome": "One saddle was found on the path.", "doubts": ["Some of these results are doubtful; see the notes after them."], "values": [{"quantity": "energy of the highest saddle, from the surface before it", "eV": {"r²SCAN+rVV10": 2.53, "HSE06-D3(BJ)": 2.77, "optB88-vdW": 2.25, "rev-vdW-DF2": 2.3, "ωB97M-V": 2.71}, "agreement": "The slab's 5 methods with dispersion agree on the sign, and span 0.52 eV, or 21% of r²SCAN+rVV10's value."}, {"quantity": "reaction energy with all the products on the surface, from the surface before it", "eV": {"r²SCAN+rVV10": 2.16, "HSE06-D3(BJ)": 2.37, "optB88-vdW": 1.82, "rev-vdW-DF2": 1.93, "ωB97M-V": 2.15}, "agreement": "The slab's 5 methods with dispersion agree on the sign, and span 0.55 eV, or 25% of r²SCAN+rVV10's value."}, {"quantity": "reaction energy with the by-product in the gas, from the surface before it", "eV": {"r²SCAN+rVV10": 2.76, "HSE06-D3(BJ)": 3.06, "optB88-vdW": 2.52, "rev-vdW-DF2": 2.37, "ωB97M-V": 2.84}, "agreement": "The slab's 5 methods with dispersion agree on the sign, and span 0.69 eV, or 25% of r²SCAN+rVV10's value."}, {"quantity": "desorption energy of the by-product, which includes the surface's relaxation afterwards, with no barrier searched for", "eV": {"r²SCAN+rVV10": 0.6, "HSE06-D3(BJ)": 0.69, "optB88-vdW": 0.7, "rev-vdW-DF2": 0.45, "ωB97M-V": 0.69}, "agreement": "The slab's 5 methods with dispersion agree on the sign, and span 0.25 eV, or 42% of r²SCAN+rVV10's value."}], "states": [{"state": "the path's start", "is": "a minimum", "energy_eV": 0.0, "lengths_Å": {"H113–C102": 2.65, "P99–C102": 1.8, "O81–H113": 0.96, "P99–O81": 3.68}}, {"state": "the saddle", "is": "a saddle", "energy_eV": 2.53, "lengths_Å": {"P99–C102": 2.34, "O81–H113": 2.01, "P99–O81": 3.49}, "angles_deg": {"P99–C102–H113": 71, "O81–H113–C102": 141}, "imaginary_wavenumber_per_cm": 87, "bonded_neighbours_Å": {"O81": "Hf82 2.05, Hf69 2.12, Hf64 2.35", "P99": "O101 1.48, O98 1.50, O100 1.51, C102 2.34", "C102": "H113 1.10, C107 1.41, C103 1.42, P99 2.34", "H113": "C102 1.10"}, "bader_charges_e": {"O81": -1.34, "P99": 3.48, "C102": -0.23, "H113": 0.17}, "gap_eV": {"r²SCAN+rVV10": 2.12, "HSE06-D3(BJ)": 3.1}, "dipole_e_Å": 0.92, "other_bonds_since_the_reactants": "Hf64–O81 and H93–O114 formed, and H93–O101 parted"}, {"state": "the path's end", "is": "a minimum", "energy_eV": 2.16, "lengths_Å": {"H113–C102": 1.08, "P99–C102": 3.77, "O81–H113": 2.41, "P99–O81": 3.69}, "bonded_neighbours_Å": {"O81": "Hf82 2.04, Hf69 2.10, Hf64 2.34", "P99": "O101 1.47, O98 1.48, O100 1.49", "C102": "H113 1.08, C107 1.39, C103 1.39", "H113": "C102 1.08"}, "bader_charges_e": {"O81": -1.33, "P99": 3.65, "C102": -0.04, "H113": 0.04}, "gap_eV": {"r²SCAN+rVV10": 3.36, "HSE06-D3(BJ)": 4.47}, "dipole_e_Å": 0.78, "other_bonds_since_the_reactants": "Hf60–O130, Hf64–O81 and H93–O114 formed, and H93–O101 parted"}, {"state": "the surface after the step", "is": "a minimum", "lengths_Å": {"P99–O81": 3.68}, "bonded_neighbours_Å": {"O81": "Hf82 2.04, Hf69 2.10, Hf64 2.34", "P99": "O101 1.46, O98 1.48, O100 1.49"}, "bader_charges_e": {"O81": -1.33, "P99": 3.65}, "gap_eV": {"r²SCAN+rVV10": 3.57, "HSE06-D3(BJ)": 4.64}, "band_edges_from_the_vacuum_eV": {"r²SCAN+rVV10": {"highest_filled": -5.3, "lowest_empty": -1.73}, "HSE06-D3(BJ)": {"highest_filled": -5.97, "lowest_empty": -1.33}}, "dipole_e_Å": 0.76, "other_bonds_since_the_reactants": "Hf64–O81 and H93–O114 formed, and H93–O101 parted"}, {"state": "the leaving gas", "is": "a molecule of C₆H₆", "lengths_Å": {"H113–C102": 1.08}, "bonded_neighbours_Å": {"C102": "H113 1.08, C107 1.39, C103 1.39", "H113": "C102 1.08"}, "bader_charges_e": {"C102": -0.01, "H113": 0.01}, "homo_lumo_gap_eV": {"r²SCAN+rVV10": 5.53, "HSE06-D3(BJ)": 6.27}}], "vibrations_at_its_top": {"method": "r²SCAN+rVV10, harmonic, with imaginary wavenumbers written as negative", "moving_atoms": "C6H7O3P", "zero_point_energy_less_the_reactants_eV": -0.03, "wavenumbers_per_cm": [3198, 3192, 3175, 3173, 3157, 2926, 2714, 1620, 1590, 1495, 1470, 1385, 1357, 1237, 1208, 1206, 1184, 1146, 1080, 1045, 1039, 1034, 1008, 1001, 969, 948, 878, 862, 787, 777, 762, 685, 615, 607, 537, 507, 488, 420, 399, 392, 353, 323, 314, 288, 219, 168, 138, 121, 75, 50, -99]}, "positions_Å": {"the saddle": "Hf64 2.30 10.06 14.64; Hf69 -0.94 8.57 14.71; O81 0.87 8.62 15.82; Hf82 1.87 6.90 15.32; O98 3.18 9.51 16.64; P99 3.09 10.32 17.90; O100 3.15 11.80 17.59; O101 3.78 9.83 19.12; C102 0.99 9.56 18.62; C103 1.20 9.08 19.94; C104 0.25 9.33 20.91; C105 -0.93 10.00 20.59; C106 -1.16 10.45 19.29; C107 -0.20 10.25 18.31; H108 2.10 8.54 20.17; H109 0.41 8.98 21.92; H110 -1.68 10.16 21.35; H111 -2.08 10.96 19.04; H112 -0.39 10.57 17.30; H113 1.32 8.96 17.75", "the surface after the step": "Hf64 2.30 10.07 14.66; Hf69 -0.92 8.57 14.72; O81 0.87 8.62 15.81; Hf82 1.86 6.90 15.35; O98 3.07 9.54 16.72; P99 3.33 10.33 17.95; O100 3.59 11.78 17.73; O101 3.35 9.72 19.28"}, "notes_on_the_results": {"doubts": ["By the path's end, H93–O101 parted too. The energies include that."]}}, {"sort": "leaving with a proton of the face's", "equation": "C₆H₆O₃P* + H* → PhPO₃H₂", "reacting_bonds": {"where_the_path's_search_began": "with the proton of an OH bonded to two Hf, for the first molecule that was tried", "bonds_to_form": ["H113–O98"], "bonds_to_break": ["O81–H113"], "bonds_free_to_break_or_stay": ["O98–Hf64", "O100–Hf73"]}, "outcome": "No saddle was found. The atoms were dragged into the product's bonding, and fell out of it when they were let go. So as far as it was followed, the step needs only the rise to the products apart. The rest of the way to the gas wasn't calculated.", "values": [{"quantity": "reaction energy with the by-product in the gas, from the surface before it", "eV": {"r²SCAN+rVV10": 4.35, "HSE06-D3(BJ)": 4.53, "optB88-vdW": 4.19, "rev-vdW-DF2": 3.76, "ωB97M-V": 4.58}, "agreement": "The slab's 5 methods with dispersion agree on the sign, and span 0.82 eV, or 19% of r²SCAN+rVV10's value."}], "states": [{"state": "the surface after the step", "is": "a minimum", "bonded_neighbours_Å": {"Hf64": "O57 2.03, O74 2.06, O58 2.07, O68 2.12, O46 2.12, O81 2.12", "Hf73": "O66 1.89, O58 1.99, O51 2.05, O146 2.06, O76 2.15", "O81": "Hf82 2.07, Hf64 2.12, Hf69 2.30"}, "bader_charges_e": {"Hf64": 2.68, "Hf73": 2.66, "O81": -1.35}, "gap_eV": {"r²SCAN+rVV10": 4.15, "HSE06-D3(BJ)": 5.19}, "band_edges_from_the_vacuum_eV": {"r²SCAN+rVV10": {"highest_filled": -5.73, "lowest_empty": -1.57}, "HSE06-D3(BJ)": {"highest_filled": -6.41, "lowest_empty": -1.22}}, "dipole_e_Å": 0.5, "other_bonds_since_the_reactants": "Hf64–O81 formed"}]}], "rates": {"about": "Rates are by transition-state theory, from each named method's energies on r²SCAN+rVV10's structures, with a value for each temperature. The spread is the range of the methods' logarithms. rev-vdW-DF2 and optB88-vdW are close kin, so their agreement shows little. Gases are ideal, with their translation, rigid rotation, symmetry number and spin. Calculated vibrations are r²SCAN+rVV10's harmonic ones, of the whole molecule and of the surface's light atoms that it engages. A small imaginary one counts as real, and any under 50 cm⁻¹ is raised to that. Estimated vibrations come from a rule of ours, which turns a gas's rigid motions into soft vibrations and is fitted to calculated ones, so their prefactors are only typical ones. On 919 calculated states, most of them outside that fit, it misses the free energy's thermal part by 12% on average (about 13-fold in a rate at 280 °C), and by far more with bulky ligands, so it's shifted to match a like calculated state where there is one. Every site is taken to cover 0.2 nm², to match the calculated one, to ignore its neighbours and to trap each molecule that strikes it while it's empty. Desorption follows from that by detailed balance. “At once” marks a constant over kT/h, about 10¹³ s⁻¹, where this theory fails and no spread is given. A reaction's rate is how fast an unreacted site is converted for good, if that were its only reaction. A layer's group that leaves as a molecule counts as lost only once it's in the gas. Tunnelling, other conformers and a weakly bound molecule's free gliding are left out, so the spread isn't the whole error. These are single steps on an ideal face, and not rates of growth.", "celsius": [150, 250, 350, 450], "reactions": [{"equation": "C₆H₆O₃P* + H* → C₆H₆ + HO₃P*", "vibrations": "calculated", "over_its_transition_state": {"log10_prefactor_per_second_at_250_C": 13.2, "arrhenius_activation_energy_eV_at_250_C": {"r²SCAN+rVV10": 2.52, "rev-vdW-DF2": 2.29, "optB88-vdW": 2.24, "HSE06-D3(BJ)": 2.76, "ωB97M-V": 2.7}, "log10_rate_constant_per_second": {"r²SCAN+rVV10": [-16.8, -11.1, -7.2, -4.4], "rev-vdW-DF2": [-14.1, -8.9, -5.3, -2.8], "optB88-vdW": [-13.5, -8.4, -5.0, -2.5], "HSE06-D3(BJ)": [-19.7, -13.4, -9.2, -6.1], "ωB97M-V": [-19.0, -12.9, -8.7, -5.7], "spread": [6.2, 5.0, 4.2, 3.6]}}, "log10_reverse_rate_constant_per_second": {"r²SCAN+rVV10": [7.3, 8.0, 8.5, 8.9], "rev-vdW-DF2": [7.3, 8.0, 8.5, 8.9], "optB88-vdW": [6.6, 7.5, 8.0, 8.5], "HSE06-D3(BJ)": [6.9, 7.7, 8.2, 8.6], "ωB97M-V": [5.0, 6.2, 7.0, 7.5], "spread": [2.3, 1.8, 1.5, 1.4]}, "desorption_of_its_by_product": {"log10_prefactor_per_second_at_250_C": 15.6, "arrhenius_activation_energy_eV_at_250_C": {"r²SCAN+rVV10": 0.49, "rev-vdW-DF2": 0.34, "optB88-vdW": 0.59, "HSE06-D3(BJ)": 0.58, "ωB97M-V": 0.58}, "log10_rate_constant_per_second": {"r²SCAN+rVV10": [9.7, 10.8, 11.6, 12.1], "rev-vdW-DF2": [11.5, 12.3, 12.8, 13.2], "optB88-vdW": [8.5, 9.9, 10.8, 11.4], "HSE06-D3(BJ)": [8.6, 9.9, 10.8, 11.4], "ωB97M-V": [8.6, 10.0, 10.8, 11.5], "spread": [3.0, 2.4, 2.0, 1.8]}}, "log10_rate_per_site_per_second_if_it_were_the_only_reaction": {"r²SCAN+rVV10": [-16.8, -11.1, -7.2, -4.4], "rev-vdW-DF2": [-14.1, -8.9, -5.3, -2.8], "optB88-vdW": [-13.5, -8.4, -5.0, -2.5], "HSE06-D3(BJ)": [-19.7, -13.4, -9.2, -6.1], "ωB97M-V": [-19.0, -12.9, -8.7, -5.7], "spread": [6.2, 5.0, 4.2, 3.6]}}, {"equation": "C₆H₆O₃P* + H* → PhPO₃H₂", "note": "Its energy rises all the way to its products, with no transition state.", "vibrations": "estimated", "log10_rate_per_site_per_second_if_it_were_the_only_reaction": {"r²SCAN+rVV10": [-32.2, -22.6, -16.1, -11.4], "rev-vdW-DF2": [-25.3, -16.9, -11.3, -7.3], "optB88-vdW": [-30.4, -21.1, -14.8, -10.3], "HSE06-D3(BJ)": [-34.4, -24.3, -17.5, -12.6], "ωB97M-V": [-35.0, -24.8, -18.0, -13.0], "spread": [9.7, 7.9, 6.7, 5.7]}}]}, "notes_on_the_results": {"doubts": ["The layer is crowded, in that its weakest molecule gains 1.1 eV less than a lone one in r²SCAN+rVV10. Any one molecule's loss can relieve that, so a fast loss may only thin the layer."]}, "run_times": ["r²SCAN+rVV10 relaxation, with the learned potential PET-MAD choosing the steps, 3 runs (144 to 161 atoms): 115 to 199 s each on 16 vCPUs (AMD EPYC, Intel Xeon).", "r²SCAN+rVV10 single point, with a search for lower electronic states, 10 runs (144 to 161 atoms): 258 to 1,406 s each on 16 vCPUs (AMD EPYC, Intel Xeon).", "search for the step's paths with the learned potential PET-MAD and D3(BJ), 2 runs (161 atoms): 6,816 to 7,155 s each on 32 vCPUs (AMD EPYC).", "r²SCAN+rVV10 search for saddles and their ends in the DFT code, with the learned potential PET-MAD choosing the steps, 2 runs (161 atoms): 1,723 to 1,880 s each on 16 vCPUs (AMD EPYC).", "r²SCAN+rVV10 relaxation of a molecule in the DFT code, with the learned potential PET-MAD choosing the steps, 2 runs (12 to 17 atoms): 27 to 58 s each on 8 vCPUs (AMD EPYC).", "r²SCAN+rVV10 single point of a molecule in the DFT code, with a search for lower electronic states, 2 runs (12 to 17 atoms): 45 to 95 s each on 8 vCPUs (AMD EPYC).", "rev-vdW-DF2 single point of a molecule in the DFT code, with a search for lower electronic states, 2 runs (12 to 17 atoms): 21 to 36 s each on 8 vCPUs (AMD EPYC).", "optB88-vdW single point of a molecule in the DFT code, with a search for lower electronic states, 2 runs (12 to 17 atoms): 22 to 34 s each on 8 vCPUs (AMD EPYC).", "HSE06-D3(BJ) single point of a molecule in the DFT code, with a search for lower electronic states (12 atoms): 27 s on 8 vCPUs (AMD EPYC).", "ωB97M-V single point of a molecule in the DFT code, with a search for lower electronic states (12 atoms): 72 s on 8 vCPUs (AMD EPYC).", "rev-vdW-DF2 single point, with a search for lower electronic states, 2 runs (144 to 161 atoms): 108 to 188 s each on 16 vCPUs (AMD EPYC, Intel Xeon).", "optB88-vdW single point, with a search for lower electronic states, 2 runs (144 to 161 atoms): 71 to 102 s each on 16 vCPUs (AMD EPYC).", "HSE06-D3(BJ) single point, with a search for lower electronic states, 2 runs (144 to 161 atoms): 566 to 761 s each on 16 vCPUs (AMD EPYC).", "ωB97M-V single point, with a search for lower electronic states, 2 runs (144 to 161 atoms): 2,211 to 2,268 s each on 16 vCPUs (AMD EPYC, Intel Xeon).", "rev-vdW-DF2 single points on 3 structures in the DFT code, with a search for lower electronic states (161 atoms): 443 s on 16 vCPUs (Intel Xeon).", "optB88-vdW single points on 3 structures in the DFT code, with a search for lower electronic states (161 atoms): 209 s on 16 vCPUs (AMD EPYC).", "HSE06-D3(BJ) single points on 3 structures in the DFT code, with a search for lower electronic states (161 atoms): 4,234 s on 16 vCPUs (Intel Xeon).", "ωB97M-V single points on 3 structures in the DFT code, with a search for lower electronic states (161 atoms): 6,934 s on 16 vCPUs (AMD EPYC).", "HSE06-D3(BJ) single point of a molecule in the DFT code, with a search for lower electronic states (17 atoms): 30 s on 16 vCPUs (AMD EPYC).", "ωB97M-V single point of a molecule in the DFT code, with a search for lower electronic states (17 atoms): 68 s on 16 vCPUs (AMD EPYC).", "r²SCAN+rVV10 force constants by finite differences in the DFT code, 7 runs (149 to 161 atoms): 533 to 2,567 s each on 16 vCPUs (AMD EPYC, Intel Xeon).", "r²SCAN+rVV10 force constants by finite differences in the DFT code (12 atoms): 749 s on 8 vCPUs (Intel Xeon)."]}